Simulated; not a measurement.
{"formula": "Tl2ThU3O12", "space_group": "R-3m", "property": "electric field gradients and quadrupole couplings", "method": {"name": "r²SCAN", "program": "dft", "known_error": "In our tests on 74 crystals, 83 quadrupole couplings of various elements lay typically 10% from the measured ones, and within 25% four times in five, though small ones can be far off."}, "notes": ["The gradients are for atoms at rest. Vzz is the tensor's principal value of largest size. A coupling is the size of eQVzz/h, for the isotope's tabulated quadrupole moment Q (Stone, IAEA, INDC(NDS)-0833, 2021). A site's number counts its element's sites in the structure's order. The gradients are calculated with harder PAW data than usual, which can change the gradients at elements other than U by about a tenth.", "Spin–orbit coupling is left out, which can move the gradients at and beside Tl, Th and U. In our tests it moved some heavy elements' by next to nothing, and Bi's in Bi₂Se₃ by over half.", "The remaining notes are on the crystal's structure and ground state.", "Where empty 5f levels set the gap, that in r²SCAN can be far narrower than a hybrid functional's, and we haven't tested it against measurement.", "With spin–orbit coupling a gap in r²SCAN is usually too narrow, so it needn't be nearer the real one than the gap without."], "values": {"sites": {"Tl": {"Vzz_1e21_V_per_m2": -4.22, "asymmetry": 0.0}, "Th": {"Vzz_1e21_V_per_m2": -0.179, "asymmetry": 0.0, "isotope": "229Th", "quadrupole_coupling_size_MHz": 13.5, "highest_NQR_line_MHz": 4.04}, "U": {"Vzz_1e21_V_per_m2": -25.4, "asymmetry": 0.13, "Vzz_axis": "at 75° to its shortest bond (to O)"}, "O1": {"Vzz_1e21_V_per_m2": 2.25, "asymmetry": 0.18, "isotope": "17O", "quadrupole_coupling_size_MHz": 1.39, "highest_NQR_line_MHz": 0.414}, "O2": {"Vzz_1e21_V_per_m2": 1.5, "asymmetry": 0.72, "isotope": "17O", "quadrupole_coupling_size_MHz": 0.931, "highest_NQR_line_MHz": 0.258}}}, "structure": {"cell": {"a": 8.077, "c": 19.759}, "sites": [["Tl", "6c", 0, 0, 0.3132], ["Th", "3a", 0, 0, 0], ["U", "9d", 0.5, 0, 0.5], ["O", "18h", 0.1182, 0.8818, 0.187], ["O", "18h", 0.1353, 0.8647, 0.9327]], "relaxed_in": "r²SCAN", "starting_structure": "a calculated one from the Alexandria database"}, "ground_state": {"method": "r²SCAN", "program": "dft", "energy_above_hull_meV_per_atom": 77, "magnetic_order": "none"}, "notes_on_the_results": {"notes": ["Among the atoms of U, Vzz lies along 3 different directions."]}, "run_times": {"this_property": ["r²SCAN single point with electric field gradients (18 atoms, 5×5×5 k-mesh, 800 eV cutoff): 3.6 min on 4 vCPUs (Intel Xeon)."]}}